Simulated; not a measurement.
{"formula": "Ca4ZnGa2", "space_group": "R-3m", "property": "orbital make-up of the electronic states", "method": {"name": "r²SCAN, with Löwdin's projections of the states", "program": "our DFT code", "known_error": "In our tests on 61 crystals, our DFT code and VASP agreed within 0.05 eV on a centre and 1 point on a share nine times in ten, but another choice of orbitals often changes a share by 10 to 60% of itself, and typically moves a centre by 0.1 eV, or by 0.3 for an early metal's d and 0.7 for a metal's p."}, "notes": ["Our DFT code projects the states on free atoms' orbitals, made orthogonal by Löwdin's method, and our own script averages over energy, so counts and shares are approximate.", "A shell's centre is the mean energy of the middle 80% of its filled states, over all its element's atoms, and its marks are the means around their 10% and 90% points. Its count includes its share of the bonds, so a formally empty shell has one too.", "In our tests against measurement (in arXiv:1505.05245 and arXiv:2007.11150), r²SCAN put the d states of Zn and Cd 1.6 to 3.2 eV too high.", "Energies are from the Fermi level, and states are counted down to −17 eV. A shell may have gaps between its marks, so its centre is a mean and needn't be a level. Weight in a distant band can pull a mark far out, and the centre too.", "Densities of states are of both spins, and are converged to about 5%, except beside narrow peaks and in dips. Those at the Fermi level are averaged over about 0.1 eV, so beside a steep edge they take in its tail.", "The rest of the states lies in shells that aren't named, such as most elements' outer s, or in no orbital, as between the atoms. Most metals' empty p shells aren't projected on, so their neighbours' counts and shares take in part of that weight.", "The empty d shell of Ca is projected on for the shares, and not for the counts.", "The d shell of Ca is wide enough to take in part of the neighbours' states, so its weight at the Fermi level can be too high."], "caution": "The crystal's structure or ground state is in some doubt; see the notes after the results.", "structure": {"cell": {"a": 5.15, "c": 25.392}, "sites": [["Ca", "6c", 0, 0, 0.1249], ["Ca", "6c", 0, 0, 0.3751], ["Zn", "3a", 0, 0, 0], ["Ga", "6c", 0, 0, 0.2518]], "relaxed_in": "r²SCAN", "starting_structure": "a calculated one from the Alexandria database"}, "values": {"filled_shells": {"Zn 3d": {"electrons_per_atom": 10.0, "centre_eV": -7.14, "lower_mark_eV": -7.2, "upper_mark_eV": -7.1}, "Ga 4s": {"electrons_per_atom": 1.6, "centre_eV": -5.72, "lower_mark_eV": -6.5, "upper_mark_eV": -3.6}, "Ga 4p": {"electrons_per_atom": 3.6, "centre_eV": -0.97, "lower_mark_eV": -2.6, "upper_mark_eV": -0.2}}, "states_at_the_fermi_level_per_eV_per_atom": 0.75, "mean_states_per_eV_per_atom_in_ranges_from_the_fermi_level": {"−1.5 to 0 eV": 0.72, "−0.3 to 0 eV": 0.87, "0 to 0.3 eV": 0.55, "0 to 1.5 eV": 0.42}, "shares_at_the_fermi_level_percent": {"Ga 4p": 55, "Ca 3d": 35, "the rest": 9}, "states_at_the_fermi_level_per_eV_per_atom_of_its_element": {"Ca 3d": 0.46, "Zn 3d": 0.016, "Ga 4s": 0.007, "Ga 4p": 1.45}}, "ground_state": {"method": "r²SCAN", "program": "our DFT code", "energy_above_hull_meV_per_atom": 70, "magnetic_order": "ferromagnetic", "kind_of_order_is_decided_in_this_method": false}, "notes_on_the_results": {"notes": ["Within 1.5 eV of the Fermi level the density of states, per eV and atom and averaged over about 0.1 eV, is highest (1.11) at −0.70 eV. It stays above half of that from −1.03 to +0.18 eV. Within 1.5 eV of the Fermi level it is lowest (0.29) at +1.10 eV.", "The remaining notes are on the crystal's structure and ground state.", "The magnetic order is undecided, since a rougher run with opposed spins, which are slight within the atomic spheres, ended near or below parallel spins and wasn't followed up. DFT often gives a metal weak moments that the real one lacks, so this one's may not be real."]}, "run_times": {"this_property": ["Our DFT code, r²SCAN single point with density of states, 2 runs (7 atoms, 8×8×8 k-mesh, 15×15×15 k-mesh for the density of states, spin-polarised): 29 to 35 s each on 16 vCPUs (AMD EPYC).", "Of these, the runs added for the analysis of the shells (methods run: r²SCAN) used 9.3 vCPU-minutes.", "Of these, the runs added for the analysis of the Fermi level (methods run: r²SCAN) used 7.7 vCPU-minutes.", "A calculation may also rest on runs that weren't added for it."]}}